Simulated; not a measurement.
{"formula": "MnFe", "space_group": "Pmma", "property": "magnetocrystalline anisotropy and orbital moments", "method": {"name": "r²SCAN with spin–orbit coupling, in the projected form, by second variation, summed by tetrahedra", "program": "dft", "known_error": "On 20 ferromagnetic metals in our tests, given their measured structures and orders, it had the measured easy direction for 16 and the anisotropy constant within a factor of two for 10, but another order can reverse its sign. r²SCAN has no unique form for spins that can tilt. On 60 random magnets with small cells, in the DFT code but with smearing, older PAW data and coarser k-meshes, the spin–orbit part in its multicollinear form, which we trust less, differed from the projected form's by a median of 21%, and had the other sign for 6. In the projected form, second variation came within 10% of self-consistent runs for 56 of the 58 of those that had both."}, "notes": ["In the calculated order, spins are parallel out to 2.47 Å, and opposed in all of the Mn–Mn pairs at 2.55 Å and in none of the Fe–Mn pairs at 2.63 Å. The real crystal's pattern can be another.", "The anisotropy is for 0 K, and includes the dipolar energy. We haven't tested the orbital moments against measurements.", "The remaining notes are on the crystal's structure and ground state.", "r²SCAN puts the magnetic metals Cr, Fe and Co too low in energy beside many of their compounds, so one that has been made can seem unstable, most of all where that element is among its competing phases.", "r²SCAN can give a metal moments that are too large, or that the real one lacks, and can choose the wrong order.", "r²SCAN's large moments on Mn made several metals' volumes over 5% too large in our tests."], "caution": "The crystal's structure or ground state is in some doubt; see the notes after the results.", "structure": {"cell": {"a": 4.276, "b": 2.666, "c": 4.684}, "sites": [["Mn", "2e", 0.25, 0, 0.1477], ["Fe", "2f", 0.25, 0.5, 0.632]], "relaxed_in": "r²SCAN", "starting_structure": "a calculated one from the Open Quantum Materials Database"}, "values": {"anisotropy_constant_MJ_per_m3": 1.05, "anisotropy_energy_meV_per_magnetic_atom": 0.087, "easy_axis": "b", "hard_axis": "c", "direction_is_clear_of_the_k_point_error": true, "orbital_moments_μB": {"spins along b": {"Mn": 0.006, "Fe": 0.048}, "spins along a": {"Mn": 0.006, "Fe": 0.049}}}, "ground_state": {"method": "r²SCAN", "program": "dft", "energy_above_hull_meV_per_atom": 138, "magnetic_order": "antiferromagnetic"}, "notes_on_the_results": {"notes": ["Spin–orbit coupling is added to the collinear state by second variation. In r²SCAN the spin moments within atomic spheres are Mn ±3.62, Fe ±2.87 μB. The magnetic atoms are taken to be those of Mn and Fe.", "The easiest direction is b. Spins along a cost 0.087 meV per magnetic atom more, and along c, the hardest, 0.241. The barrier between the first two is K = 1.05 MJ/m³, to within about 0.01 from the k-points and how they are summed.", "In meV per magnetic atom, the energy along a less that along b is made of +0.043 from spin–orbit coupling in second variation with smearing, +0.002 from removing the smearing and +0.042 from the dipolar fields between the atoms (without a sample's shape). Half the change in each element's spin–orbit energy is Mn +0.033, Fe +0.010. That splits what two elements cause together equally between them, and would add up to the first part if second order were exact.", "Orbital moments are means over a site's atoms, projected on orthogonalised (Löwdin) atomic orbitals, in second variation, and positive where parallel to the atom's spin.", "The dipolar part is summed over the spin density of the run without spin–orbit coupling. It leaves out each atom's field on itself, taking an atom to be all the points that lie nearest to it. With touching spheres as the atoms, it would be +0.044 meV per magnetic atom, in place of +0.042.", "In its projected form, r²SCAN sees the spin density only along the direction that is being tested, so a tilt of the spins away from that direction has no exchange field.", "The finest k-mesh has 3,136 points. The directions' energies are summed on it by tetrahedra, which have no smearing but converge more slowly with the k-mesh. The density, the spin and orbital moments and the elements' shares have a Gaussian smearing of 0.1 eV. The PAW data and the cutoff, of 561 eV, are the defaults of the DFT code.", "The remaining notes are on the crystal's structure and ground state.", "Against the structure on which the magnetic orders were first compared, the lowest one's relaxation strains the crystal by up to 2.9% and shifts atoms by up to 0.11 Å."]}, "run_times": {"this_property": ["r²SCAN single point (8 atoms, 392 k-points, spin-polarised): 28 s on 4 vCPUs (Intel Xeon).", "NumPy and SciPy, dipolar sum over the spin density: 4 s on 4 vCPUs (Intel Xeon).", "r²SCAN single point with force-theorem magnetic anisotropy, continued from the converged state (8 atoms, 392 k-points, 3,136-point k-mesh for the non-self-consistent bands, spin-polarised): 5.7 min on 4 vCPUs (Intel Xeon).", "Together these used 25 vCPU-minutes."]}}